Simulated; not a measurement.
{"material": "amorphous SiO₂/largely crystalline HfO₂ with an oxide layer of 75% Ta and 25% Lu", "family": "dipole layers between amorphous silica and largely crystalline hafnia", "design": {"dopant": "Lu", "codopant": "Ta", "share": 75}, "added_cations_1e14_per_cm2": {"Lu": 1.81, "Ta": 5.44}, "method": "Learned potentials made this structure. NEP89 quenched the two films, and PET-MAD relaxed them, and then, with every mass set to 25 u, melted the middle of the stack at 5000 K, held it at 3200 K for 4.5 ps, cooled it to 1400 K in 9 ps and then to 100 K, and relaxed it. r²SCAN at 500 eV (PAW, Γ point, dipole correction) then relaxed it for up to 12 steps, towards 0.12 eV/Å. Atoms tagged 0 stayed where the potentials put them, and those tagged 2 moved as one body. The undoped stacks' and crystalline oxides' values were calculated beforehand in the DFT code, with the same PAW files. A threshold shift is the vacuum step of a blank, which is the same stack with a layer of HfO₂, less this stack's.", "check_against_measurements": "This method missed its check: for six elements, differences between mean shifts were 0.32 V off, where 0.25 was allowed and predicting no change gives 0.44. That supports a large change's direction, and not its size. The other quantities are unchecked. No measured shift was compared for Lu.", "limits": "There is no silicon channel, gate metal or fixed charge, and the layer was put at the interface by hand. The potentials have no explicit long-range electrostatics. PET-MAD's energies favour large dipoles more than r²SCAN's do, so it probably exaggerates differences between layers. The slab's free faces can set its gap. The melt's height is fixed by an assumed volume for each oxide, which the added thickness mostly repeats.", "note": "This is one small glass. Its step scatters from glass to glass by 0.6 to 1.2 V, depending on the layer, so only the mean of many is a prediction. A state's shares are as the DFT code divides it among the atoms, and another division would give other shares.", "zero_of_the_shifts": "The blank only adds HfO₂ to HfO₂, which should shift nothing, yet its vacuum step lies 0.26 ± 0.05 V from that of the stack with no layer, for an unknown cause. So the zero of these shifts is unsure by about that much, and those from the blank were mostly more negative than the measured ones.", "threshold_shift_of_all_cells_V": {"mean": 0.035, "standard_error": 0.078, "cells": 127, "mean_from_the_stack_with_no_layer": 0.296}, "r2SCAN": {"vacuum_step_hafnia_less_silica_eV": -1.287, "slab_gap_eV": 3.937, "highest_filled_state_shares": {"O": 0.95, "Si": 0.0, "Hf": 0.05, "Lu": 0.0, "Ta": 0.0}, "lowest_empty_state_shares": {"O": 0.32, "Si": 0.01, "Hf": 0.03, "Lu": 0.01, "Ta": 0.62}, "threshold_shift_V": -0.213, "largest_force_left_eV_per_angstrom": 0.114, "dopants": {"Lu": {"effective_coordination_number": 4.69, "oxygen_bond_angstrom": 2.19, "share_of_its_oxygens_on_Si": 0.83, "share_of_its_oxygens_on_Hf": 0.17}, "Ta": {"effective_coordination_number": 4.5, "oxygen_bond_angstrom": 1.915, "share_of_its_oxygens_on_Si": 0.27, "share_of_its_oxygens_on_Hf": 0.65}}, "Si_O_Si_bridges": 41, "oxygens_on_one_Si": 14, "O_O_bonds": 0}, "structure_from_the_learned_potentials": {"cell_angstrom": [10.5, 10.5, 30.0], "elements": "O Si O O O O Si O O O Si O O O Si O O Si O Si O Si O O O Si O Si Si O Si Si O O O O Si O O O O O Si O O O O O Si Si Si Si O O O O O O O O Si O O Si Si Si O O Si O Si O O Hf O Hf Hf Hf Hf O Hf O Hf Hf O O Hf O Hf O Hf O Hf O O Hf O O O Hf O Hf O O O O O O O O O O Hf O O O O O O O O O O O Hf Hf Hf O Hf O O Hf O O O O Hf O Hf O Hf O O O O O Lu O Ta O O O Lu O O Ta O Ta O Ta Ta O Ta O O O O O O O", "tags": "01010000100110100100010101110100001000111101111011010101101111101001001111221122122112121211222211111221222112212122211112221221111212111222212111111111111111111111111111", "positions_angstrom": [[2.121, 7.28, 5.394], [6.732, 8.982, 9.984], [10.264, 1.556, 8.129], [3.334, 4.232, 13.422], [2.691, 8.242, 7.884], [8.355, 8.876, 6.949], [4.831, 10.38, 6.278], [0.05, 10.174, 6.168], [5.152, 7.825, 13.075], [6.27, 8.581, 8.517], [0.687, 0.964, 6.906], [3.043, 8.786, 11.74], [1.247, 2.195, 10.078], [10.127, 7.461, 5.765], [2.064, 7.485, 11.588], [0.096, 8.623, 8.181], [5.405, 4.219, 6.544], [5.923, 4.59, 9.987], [1.073, 3.748, 7.734], [0.381, 2.865, 8.888], [3.674, 9.359, 5.7], [8.83, 4.549, 10.652], [3.021, 3.514, 5.871], [7.386, 10.436, 10.124], [0.8, 4.905, 5.41], [5.004, 1.615, 16.013], [7.581, 6.731, 13.042], [6.261, 7.012, 13.929], [0.868, 6.426, 5.978], [5.917, 2.99, 9.921], [1.425, 3.586, 6.159], [3.498, 0.993, 8.5], [4.831, 1.484, 5.804], [4.603, 10.494, 7.87], [6.946, 1.642, 12.805], [6.742, 6.724, 6.787], [9.913, 8.779, 6.719], [4.023, 2.496, 8.103], [3.553, 1.031, 10.144], [5.976, 0.593, 15.204], [6.621, 7.828, 15.337], [7.484, 5.018, 9.935], [6.857, 8.356, 7.031], [5.297, 9.187, 10.742], [1.163, 7.557, 12.934], [9.828, 3.849, 9.604], [7.471, 7.683, 10.578], [1.055, 6.288, 7.597], [3.694, 4.768, 11.927], [8.452, 7.158, 11.738], [1.317, 7.613, 8.487], [9.107, 9.665, 13.034], [0.813, 2.128, 5.756], [9.554, 0.538, 12.23], [2.126, 0.716, 7.648], [5.044, 10.473, 12.815], [2.438, 1.629, 12.473], [6.137, 9.443, 6.035], [8.504, 3.512, 11.851], [1.385, 7.496, 10.102], [4.564, 9.013, 12.171], [3.207, 3.598, 10.9], [2.9, 6.12, 11.628], [5.452, 5.758, 7.157], [6.411, 0.371, 13.683], [3.242, 7.932, 6.366], [4.287, 6.706, 6.551], [7.525, 9.704, 13.463], [4.372, 2.923, 6.56], [5.309, 5.519, 8.764], [2.572, 2.136, 10.966], [9.371, 8.437, 12.059], [3.815, 2.155, 15.01], [2.664, 3.466, 20.358], [2.621, 3.42, 22.585], [4.371, 4.834, 23.071], [4.342, 5.929, 19.056], [7.906, 0.564, 19.185], [4.371, 10.081, 23.084], [6.125, 5.946, 22.79], [6.182, 8.47, 20.373], [9.62, 3.416, 22.589], [0.871, 4.831, 23.071], [0.786, 0.745, 19.318], [4.44, 7.37, 20.554], [2.62, 0.694, 22.788], [9.554, 8.53, 20.5], [4.37, 8.707, 24.556], [1.198, 7.373, 17.631], [7.867, 3.459, 24.543], [7.671, 3.371, 17.349], [5.831, 3.024, 16.294], [9.622, 2.165, 24.172], [2.62, 8.668, 22.601], [4.367, 3.462, 24.541], [0.872, 10.08, 23.084], [9.597, 9.865, 18.924], [8.007, 4.36, 20.983], [0.847, 9.83, 20.986], [2.587, 8.511, 20.369], [6.04, 4.776, 18.818], [7.873, 4.832, 23.074], [0.87, 6.266, 24.601], [0.48, 5.532, 17.502], [4.371, 1.023, 24.601], [6.118, 3.422, 22.587], [6.118, 8.669, 22.601], [9.139, 4.049, 18.683], [9.535, 1.693, 20.228], [0.872, 1.022, 24.602], [0.874, 3.46, 24.541], [1.043, 1.049, 14.964], [2.621, 7.413, 24.18], [4.348, 4.737, 20.927], [7.876, 6.266, 24.604], [9.621, 0.689, 22.793], [6.123, 0.694, 22.79], [0.655, 7.58, 19.708], [1.821, 3.631, 15.832], [8.299, 1.101, 17.256], [0.57, 1.358, 17.405], [9.622, 5.944, 22.786], [9.619, 8.665, 22.599], [4.371, 6.267, 24.6], [6.11, 3.644, 20.414], [7.87, 10.079, 23.086], [6.121, 2.17, 24.171], [0.43, 8.985, 16.566], [4.154, 0.597, 19.284], [6.094, 10.134, 19.115], [3.004, 4.483, 18.715], [2.622, 2.17, 24.17], [4.249, 9.836, 20.914], [2.62, 5.946, 22.785], [4.511, 5.894, 16.912], [7.102, 2.398, 19.138], [9.922, 0.357, 16.138], [7.871, 1.02, 24.606], [9.622, 7.412, 24.18], [0.871, 8.707, 24.556], [6.123, 7.415, 24.182], [2.427, 9.902, 18.895], [7.866, 8.706, 24.557], [7.907, 7.46, 20.342], [0.867, 3.027, 19.12], [2.733, 9.404, 14.494], [5.946, 1.204, 10.876], [2.419, 1.494, 20.181], [6.254, 6.589, 16.74], [2.916, 7.365, 18.592], [8.813, 1.439, 14.703], [10.003, 9.474, 14.365], [4.138, 4.419, 15.407], [0.285, 3.026, 13.371], [5.227, 5.037, 11.424], [1.963, 2.378, 14.214], [5.644, 5.68, 14.597], [9.714, 3.584, 20.411], [7.878, 9.944, 20.972], [0.495, 3.702, 17.274], [9.142, 2.168, 13.046], [4.631, 2.321, 20.168], [1.318, 8.415, 14.675], [6.024, 7.473, 18.38], [1.928, 7.008, 15.764], [9.412, 5.935, 11.282], [7.554, 5.302, 16.69], [0.826, 4.513, 20.993], [9.466, 3.376, 16.304], [4.396, 1.03, 17.355]]}, "structure_after_r2SCAN": {"cell_angstrom": [10.5, 10.5, 30.0], "elements": "O Si O O O O Si O O O Si O O O Si O O Si O Si O Si O O O Si O Si Si O Si Si O O O O Si O O O O O Si O O O O O Si Si Si Si O O O O O O O O Si O O Si Si Si O O Si O Si O O Hf O Hf Hf Hf Hf O Hf O Hf Hf O O Hf O Hf O Hf O Hf O O Hf O O O Hf O Hf O O O O O O O O O O Hf O O O O O O O O O O O Hf Hf Hf O Hf O O Hf O O O O Hf O Hf O Hf O O O O O Lu O Ta O O O Lu O O Ta O Ta O Ta Ta O Ta O O O O O O O", "tags": "01010000100110100100010101110100001000111101111011010101101111101001001111221122122112121211222211111221222112212122211112221221111212111222212111111111111111111111111111", "positions_angstrom": [[2.121, 7.28, 5.394], [6.838, 9.078, 9.916], [10.264, 1.556, 8.129], [3.468, 4.298, 13.388], [2.691, 8.242, 7.884], [8.355, 8.876, 6.949], [4.831, 10.38, 6.278], [0.05, 10.174, 6.168], [5.326, 7.892, 13.024], [6.27, 8.581, 8.517], [0.687, 0.964, 6.906], [3.204, 8.806, 11.665], [1.286, 2.242, 10.081], [10.127, 7.461, 5.765], [2.189, 7.529, 11.547], [0.096, 8.623, 8.181], [5.405, 4.219, 6.544], [5.998, 4.628, 9.966], [1.073, 3.748, 7.734], [0.381, 2.865, 8.888], [3.674, 9.359, 5.7], [8.907, 4.649, 10.648], [3.021, 3.514, 5.871], [7.489, 10.537, 9.966], [0.8, 4.905, 5.41], [5.25, 1.729, 15.953], [7.776, 6.831, 12.947], [6.471, 7.108, 13.855], [0.868, 6.426, 5.978], [6.016, 3.034, 9.86], [1.425, 3.586, 6.159], [3.498, 0.993, 8.5], [4.831, 1.484, 5.804], [4.603, 10.494, 7.87], [7.115, 1.717, 12.743], [6.742, 6.724, 6.787], [9.913, 8.779, 6.719], [4.023, 2.496, 8.103], [3.582, 1.044, 10.134], [6.213, 0.681, 15.165], [6.875, 7.936, 15.24], [7.544, 5.101, 9.942], [6.857, 8.356, 7.031], [5.456, 9.326, 10.75], [1.316, 7.612, 12.911], [9.818, 3.834, 9.603], [7.633, 7.822, 10.511], [1.055, 6.288, 7.597], [3.784, 4.803, 11.876], [8.634, 7.29, 11.644], [1.317, 7.613, 8.487], [9.31, 9.782, 12.969], [0.813, 2.128, 5.756], [9.742, 0.667, 12.18], [2.126, 0.716, 7.648], [5.19, 10.544, 12.829], [2.577, 1.677, 12.453], [6.137, 9.443, 6.035], [8.632, 3.724, 11.946], [1.439, 7.536, 10.1], [4.7, 9.096, 12.166], [3.286, 3.631, 10.861], [2.996, 6.15, 11.562], [5.452, 5.758, 7.157], [6.595, 0.451, 13.63], [3.242, 7.932, 6.366], [4.287, 6.706, 6.551], [7.72, 9.798, 13.379], [4.372, 2.923, 6.56], [5.309, 5.519, 8.764], [2.635, 2.174, 10.938], [9.563, 8.558, 11.981], [4.05, 2.255, 14.96], [2.992, 3.554, 20.299], [2.947, 3.507, 22.526], [4.697, 4.921, 23.011], [4.657, 6.02, 18.997], [8.208, 0.669, 19.118], [4.697, 10.168, 23.025], [6.452, 6.033, 22.731], [6.487, 8.575, 20.308], [9.946, 3.503, 22.53], [1.197, 4.918, 23.011], [1.102, 0.842, 19.256], [4.758, 7.472, 20.492], [2.947, 0.781, 22.729], [9.858, 8.651, 20.439], [4.696, 8.794, 24.497], [1.49, 7.448, 17.576], [8.193, 3.546, 24.484], [7.907, 3.511, 17.313], [6.084, 3.132, 16.229], [9.948, 2.252, 24.113], [2.946, 8.755, 22.541], [4.694, 3.549, 24.482], [1.198, 10.167, 23.025], [9.905, 9.976, 18.852], [8.333, 4.463, 20.92], [1.164, 9.935, 20.922], [2.9, 8.608, 20.301], [6.361, 4.845, 18.741], [8.199, 4.919, 23.015], [1.197, 6.353, 24.542], [0.794, 5.612, 17.477], [4.698, 1.11, 24.542], [6.444, 3.509, 22.527], [6.445, 8.756, 22.542], [9.461, 4.106, 18.613], [9.854, 1.781, 20.191], [1.198, 1.109, 24.543], [1.2, 3.547, 24.482], [1.28, 1.115, 14.954], [2.948, 7.5, 24.121], [4.673, 4.846, 20.868], [8.203, 6.353, 24.545], [9.947, 0.776, 22.734], [6.449, 0.781, 22.731], [0.949, 7.7, 19.64], [2.038, 3.719, 15.793], [8.548, 1.206, 17.202], [0.773, 1.493, 17.358], [9.948, 6.031, 22.727], [9.945, 8.752, 22.54], [4.697, 6.354, 24.541], [6.429, 3.748, 20.364], [8.196, 10.166, 23.027], [6.448, 2.257, 24.112], [0.683, 9.071, 16.512], [4.467, 0.699, 19.232], [6.401, 10.242, 19.061], [3.327, 4.57, 18.661], [2.948, 2.257, 24.111], [4.565, 9.93, 20.854], [2.946, 6.033, 22.726], [4.799, 5.969, 16.866], [7.419, 2.498, 19.114], [10.152, 0.435, 16.1], [8.198, 1.108, 24.547], [9.949, 7.499, 24.121], [1.198, 8.794, 24.497], [6.449, 7.502, 24.122], [2.742, 9.997, 18.825], [8.193, 8.793, 24.498], [8.218, 7.576, 20.28], [1.182, 3.114, 19.089], [2.946, 9.475, 14.359], [6.061, 1.257, 10.832], [2.738, 1.584, 20.125], [6.523, 6.7, 16.656], [3.205, 7.434, 18.549], [9.028, 1.517, 14.66], [10.204, 9.567, 14.304], [4.342, 4.515, 15.36], [0.482, 3.098, 13.356], [5.324, 5.055, 11.412], [2.159, 2.466, 14.185], [5.878, 5.779, 14.554], [10.039, 3.664, 20.368], [8.198, 10.051, 20.912], [0.704, 3.77, 17.236], [9.309, 2.286, 13.023], [4.943, 2.432, 20.101], [1.533, 8.503, 14.621], [6.327, 7.571, 18.311], [2.201, 7.114, 15.707], [9.558, 6.061, 11.139], [7.845, 5.437, 16.63], [1.144, 4.615, 20.936], [9.681, 3.504, 16.229], [4.663, 1.154, 17.31]]}, "run_times": ["melt and quench of 2 cells with the learned potential PET-MAD, 64 runs (170 atoms): 3,289 to 6,056 s each on 4 vCPUs (AMD EPYC, Intel Xeon).", "r²SCAN relaxation, 127 runs (170 atoms): 133 to 1,243 s each on 16 vCPUs (AMD EPYC, Intel Xeon).", "HSE06 single point, 4 runs (170 atoms): 658 to 1,104 s each on 16 vCPUs (AMD EPYC, Intel Xeon)."]}